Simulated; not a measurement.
{"formula": "Sr2In3", "space_group": "Cmce", "property": "electric field gradients and quadrupole couplings", "method": {"name": "r²SCAN", "program": "dft", "known_error": "In our tests on 74 crystals, 83 quadrupole couplings of various elements lay typically 10% from the measured ones, and within 25% four times in five, though small ones can be far off."}, "notes": ["The gradients are for atoms at rest. Vzz is the tensor's principal value of largest size. A coupling is the size of eQVzz/h, for the isotope's tabulated quadrupole moment Q (Stone, IAEA, INDC(NDS)-0833, 2021). A site's number counts its element's sites in the structure's order.", "Spin–orbit coupling is left out, which can move the gradients at and beside In. In our tests it moved some heavy elements' by next to nothing, and Bi's in Bi₂Se₃ by over half."], "caution": "Some of these results are doubtful; see the notes after them.", "structure": {"cell": {"a": 6.329, "b": 11.741, "c": 8.771}, "sites": [["Sr", "8f", 0, 0.1549, 0.398], ["In", "4a", 0, 0, 0], ["In", "8e", 0.25, 0.3911, 0.25]], "relaxed_in": "r²SCAN", "starting_structure": "a calculated one from the Alexandria database"}, "values": {"sites": {"Sr": {"Vzz_1e21_V_per_m2": -1.34, "asymmetry": 0.13, "isotope": "87Sr", "quadrupole_coupling_size_MHz": 9.85, "highest_NQR_line_MHz": 1.64}, "In1": {"Vzz_1e21_V_per_m2": -3.88, "asymmetry": 0.68, "Vzz_axis": "along a", "isotope": "115In", "quadrupole_coupling_size_MHz": 72.4, "highest_NQR_line_MHz": 11.6}, "In2": {"Vzz_1e21_V_per_m2": 6.91, "asymmetry": 0.27, "Vzz_axis": "at 44° to its shortest bond (to In)", "isotope": "115In", "quadrupole_coupling_size_MHz": 129, "highest_NQR_line_MHz": 21.4}}}, "ground_state": {"method": "r²SCAN", "program": "dft", "energy_above_hull_meV_per_atom": 83, "magnetic_order": "none"}, "notes_on_the_results": {"notes": ["At In2, a coarser mesh of k-points changes the gradient by 6%.", "By Löwdin's projections, In1's p orbital along the axis of Vzz holds 0.77 electrons, and the two across it 0.73 each on average; In2's p orbital along the axis of Vzz holds 0.61 electrons, and the two across it 0.80 each on average. These counts move charge from anions to cations, so they compare only between sites with like neighbours, and to about 0.03 electron. In our tests an imbalance of under 0.2 electron followed the gradient poorly.", "At Sr, a coarser mesh of k-points may change the gradient by up to a quarter, or by 0.04 × 10²¹ V/m² where it is small.", "The remaining notes are on the crystal's structure and ground state.", "Another structure of this formula, one from Alexandria in space group Fdd2, lies 37 meV per atom below the crystal."]}, "run_times": {"this_property": ["r²SCAN single point with electric field gradients, 2 runs (10 atoms): 9 s (600 k-points) and 18 s (1,350 k-points) on 16 vCPUs (AMD EPYC).", "r²SCAN single point (10 atoms, 320 k-points): 54 s on 4 vCPUs (Intel Xeon).", "Together these used 11 vCPU-minutes."]}}